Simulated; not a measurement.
{"formula": "Y3Zn3Ga", "space_group": "Imm2", "property": "plasma frequency and Fermi velocity", "method": {"name": "r²SCAN", "program": "The DFT code and BoltzTraP2 26.3.1", "known_error": "In our tests on 28 metals, its plasma frequencies missed the measured ones by 13% in the median and were mostly too high, most of all in the magnets Fe and FeSn, at 1.7 and 2.6 times the measured."}, "notes": ["BoltzTraP2 interpolated the bands from 272 irreducible k-points. The sums over the Fermi surface are at 300 K, without spin–orbit coupling. The plasma frequency is Drude's, unscreened. All electrons are taken to have one mean free path λ, which isn't calculated. Correlations that make electrons heavier are left out.", "These are the figures of the magnetic order that is given, and can change much with that order.", "The remaining notes are on the crystal's structure and ground state.", "r²SCAN can give a metal moments that are too large, or that the real one lacks, and can choose the wrong order."], "caution": "The crystal's structure or ground state is in some doubt; see the notes after the results.", "values": {"plasma_frequency_eV": 3.86, "rms_fermi_velocity_1e5_m_per_s": 4.04, "resistivity_times_mean_free_path_1e-16_ohm_m2": 14.6, "lowest_plasma_frequency_eV": 2.46, "highest_plasma_frequency_eV": 5.02, "resistivity_times_mean_free_path_along_best_axis_1e-16_ohm_m2": 9.33, "resistivity_times_mean_free_path_along_worst_axis_1e-16_ohm_m2": 34.7, "spin_polarisation_of_current_percent": 0}, "structure": {"cell": {"a": 3.736, "b": 4.327, "c": 19.13}, "sites": [["Y", "2a", 0, 0, 0], ["Y", "2a", 0, 0, 0.3815], ["Y", "2b", 0, 0.5, 0.1904], ["Zn", "2a", 0, 0, 0.5523], ["Zn", "2a", 0, 0, 0.8282], ["Zn", "2b", 0, 0.5, 0.757], ["Ga", "2b", 0, 0.5, 0.6261]], "relaxed_in": "r²SCAN", "starting_structure": "a calculated one from the Alexandria database"}, "ground_state": {"method": "r²SCAN", "program": "dft", "energy_above_hull_meV_per_atom": 52, "magnetic_order": "ferromagnetic", "kind_of_order_is_decided_in_this_method": false}, "notes_on_the_results": {"notes": ["The plasma frequency is 5.02 eV along a, 3.67 along b and 2.46 along c, with a root mean square of 3.86.", "The resistivity times λ is 9.33 × 10⁻¹⁶ Ω m² along a, 14.3 along b and 34.7 along c, with a harmonic mean of 14.6.", "The mean plasma frequency is 2.73 eV for the majority spin and 2.73 eV for the minority spin, which add in squares. In these sums the two spins have 0.43 and 0.34 states per eV and atom, with root-mean-square velocities of 3.83 and 4.29 × 10⁵ m/s. With one relaxation time, the current's spin polarisation is 0%.", "The remaining notes are on the crystal's structure and ground state.", "The magnetic order is undecided, since the lowest states are too close to rank with confidence."]}, "run_times": {"this_property": ["r²SCAN single point with band energies, 3 runs (7 atoms, 560 k-points, spin-polarised): from 19 s (bands at 93 k-points) to 54 s (bands at 320 k-points) on 16 vCPUs (AMD EPYC), summing to 1.8 min.", "BoltzTraP2, band interpolation and Boltzmann transport, 2 runs (7 atoms, 11 bands): 6 s (93 irreducible k-points) and 6 s (272 irreducible k-points) on 4 vCPUs (AMD EPYC).", "Together these used 30 vCPU-minutes."]}}